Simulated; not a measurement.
{"formula": "ScTi3Fe8", "space_group": "R3m", "property": "electric field gradients and quadrupole couplings", "method": {"name": "r²SCAN", "program": "dft", "known_error": "In our tests on 74 crystals, none a known magnet or with a U, 83 quadrupole couplings lay typically 10% from the measured ones, but small ones can be far off, and in four salts with nearly degenerate d orbitals Fe's Mössbauer splittings were mostly 1.6 to 3 times too large."}, "notes": ["The gradients are for atoms at rest. Vzz is the tensor's principal value of largest size. A coupling is the size of eQVzz/h, for the isotope's tabulated quadrupole moment Q (Stone, IAEA, INDC(NDS)-0833, 2021). A site's number counts its element's sites in the structure's order.", "The gradients are those of the magnetic state, whose order, uneven filling of the orbitals or slight distortion can give a site a gradient or an asymmetry that the structure's symmetry forbids. Where it makes a site's atoms differ, the largest is given. An NQR line leaves out the hyperfine field of that order, which would split it.", "The remaining notes are on the crystal's structure and ground state.", "r²SCAN puts the magnetic metals Cr, Fe and Co too low in energy beside many of their compounds, so one that has been made can seem unstable, most of all where that element is among its competing phases.", "r²SCAN can give a metal moments that are too large, or that the real one lacks, and can choose the wrong order."], "structure": {"cell": {"a": 4.871, "c": 23.869}, "sites": [["Sc", "3a", 0, 0, 0], ["Ti", "3a", 0, 0, 0.1256], ["Ti", "3a", 0, 0, 0.4998], ["Ti", "3a", 0, 0, 0.6241], ["Fe", "3a", 0, 0, 0.3124], ["Fe", "3a", 0, 0, 0.8125], ["Fe", "9b", 0.1662, 0.8338, 0.3968], ["Fe", "9b", 0.1671, 0.8329, 0.8948]], "relaxed_in": "r²SCAN", "starting_structure": "a guess, made by putting other elements into another crystal's structure, and relaxing or resizing it with learned potentials"}, "values": {"sites": {"Sc": {"Vzz_1e21_V_per_m2": 0.11, "asymmetry": 0.0, "Vzz_axis": "along c (towards a neighbouring Ti)", "isotope": "45Sc", "quadrupole_coupling_size_MHz": 0.571, "highest_NQR_line_MHz": 0.122}, "Ti1": {"Vzz_1e21_V_per_m2": -0.08, "asymmetry": 0.0, "isotope": "49Ti", "quadrupole_coupling_size_MHz": 0.502, "highest_NQR_line_MHz": 0.108}, "Ti2": {"Vzz_1e21_V_per_m2": -0.28, "asymmetry": 0.0, "isotope": "49Ti", "quadrupole_coupling_size_MHz": 1.69, "highest_NQR_line_MHz": 0.362}, "Ti3": {"Vzz_1e21_V_per_m2": 0.05, "asymmetry": 0.0, "isotope": "49Ti", "quadrupole_coupling_size_MHz": 0.307, "highest_NQR_line_MHz": 0.066}, "Fe1": {"Vzz_1e21_V_per_m2": -6.7, "asymmetry": 0.0}, "Fe2": {"Vzz_1e21_V_per_m2": -7.12, "asymmetry": 0.0}, "Fe3": {"Vzz_1e21_V_per_m2": -6.99, "asymmetry": 0.03}, "Fe4": {"Vzz_1e21_V_per_m2": -6.8, "asymmetry": 0.02}}}, "ground_state": {"method": "r²SCAN", "program": "dft", "energy_above_hull_meV_per_atom": 1, "magnetic_order": "ferrimagnetic"}, "notes_on_the_results": {"notes": ["At Ti1, Ti2, Ti3, Fe1, Fe2, Fe3 and Fe4, a coarser mesh of k-points may change the gradient by up to a quarter, or by 0.04 × 10²¹ V/m² where it is small."]}, "run_times": {"this_property": ["r²SCAN single point with electric field gradients, 2 runs (12 atoms, spin-polarised): 39 s (500 k-points) and 70 s (1,323 k-points) on 16 vCPUs (AMD EPYC)."]}}